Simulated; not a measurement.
{"formula": "CaZn2", "space_group": "P6/mmm", "property": "optical response and colour of a metal", "method": {"name": "r²SCAN", "program": "dft", "known_error": "In our tests on 21 metals, its reflectance near 633 nm missed the measured one by 4 percentage points in the median, but by 19 to 28 in copper, TiN and AuAl₂, and in an earlier test by 38 in VN."}, "notes": ["The spectrum is that of independent particles, without local fields or spin–orbit coupling. The free electrons' damping isn't calculated, but taken as 0.1 eV. The transitions between bands are smeared by 0.1 eV, and their lifetimes, which would smooth peaks and dips, are left out.", "A reflectance is a flat surface's at normal incidence, and the colour is that of its mirror reflection in daylight. They and ε are means over polarisations. The film is free-standing and has that mean ε, and the sunlight is AM1.5G. The sphere is far smaller than the wavelength, and a value for a range is a mean over photon energy.", "The lowest plasmon is taken as the first energy at which ε₁ rises through zero with an ε₂ under 2, or under 5 if that zero is sharp. The strongest peak of energy loss can lie far higher. Over 8 eV ε₁ often grazes zero, so the plasmon can be many eV wide, and another zero could have counted. Its energy hasn't been tested against measurement."], "caution": "The crystal's structure or ground state is in some doubt; see the notes after the results.", "values": {"unscreened_plasma_energy_of_free_electrons_eV": 6.58, "polarisation_of_plasmon_and_onset": "none, as they are those of the mean ε", "lowest_plasmon_eV": 10.97, "interband_onset_eV": null, "reflectance_percent": {"450 nm": 68, "550 nm": 67, "633 nm": 75, "650 nm": 80}, "permittivity_at_633_nm": {"ε1": -14, "ε2": 6.5}, "interband_ε2": {"0.5 eV": 17, "0.75 eV": 18, "1 eV": 21, "1.25 eV": 24, "1.5 eV": 19, "2 eV": 5.7, "3 eV": 4.6, "5 eV": 4.9}, "plasmonic_quality_−ε1/ε2_at_633_nm": 2.2, "colour_CIELAB": {"L*": 86, "a*": 3, "b*": 0, "C*": 3}, "sunlight_absorbed_by_an_opaque_piece_percent": 23, "daylight_through_a_10_nm_film_percent": 48, "width_of_hyperbolic_range_eV": 0.0, "absorption_of_a_small_sphere_in_water_um2_per_um3": {"400 to 700 nm": 34, "700 to 1350 nm": 3.2}, "mean_interband_ε2_from_800_to_2500_nm": 21}, "structure": {"cell": {"a": 4.431, "c": 3.794}, "sites": [["Ca", "1a", 0, 0, 0], ["Zn", "2d", "1/3", "2/3", 0.5]], "relaxed_in": "r²SCAN", "starting_structure": "a calculated one from the Alexandria database"}, "ground_state": {"method": "r²SCAN", "program": "dft", "energy_above_hull_meV_per_atom": 28, "magnetic_order": "none"}, "notes_on_the_results": {"notes": ["The mean ε₁ first rises through zero at 3.58 eV, but with an ε₂ of 3.3 that is too damped to count as a plasmon. With such a loss a zero counts only if its width is under a fifth of its energy, and this one's width is 0.86 eV. The lowest zero that is sharp, or has little loss, is the plasmon at 10.97 eV. By axis, the lowest plasmons are: 3.46 eV across c and none under 8 eV (a zero at 2.18 eV is too damped) along c.", "Up to 8 eV, the mean ε₂ of the transitions between bands has local peaks of 25 at 1.2 eV and 6.1 at 4.2 eV. It is already over 1 at 0.3 eV, the lowest energy that is looked at, so no onset is given. A clear window, in which it stays under 1 just above the plasmon, is looked for only where the plasmon lies under 5 eV.", "At 633 nm, by axis, ε is −20 + 8.6i across c and −2.7 + 2.2i along c. Depending on the polarisation, it reflects 85% across c and 56% along c, a contrast of 29 points.", "Between 0.5 and 5 eV, a small sphere of it in water absorbs with its most prominent peak at 3.15 eV, where its cross-section for each volume is 190 μm² per μm³ and ε is −3.5 + 1.3i for the polarisation that absorbs most. The sphere's plasmon needs ε₁ near −3.5 and a small ε₂.", "From 2.18 eV to 2.89 eV, ε₁ is negative for one polarisation and positive for another, and that is the widest of several such stretches. But to count as hyperbolic it has to be larger in size than ε₂ in both, and no such range is 0.05 eV wide. Within that stretch it comes nearest at 2.76 eV, where ε is −7.2 + 2.1i across c and 1.8 + 9.2i along c.", "The remaining notes are on the crystal's structure and ground state.", "The crystal lies 28 meV per atom above another structure of this formula, one from the Materials Project in space group Imma."]}, "run_times": {"this_property": ["r²SCAN single point with independent-particle optics (3 atoms, 1,200 k-points, 44 bands, k·p interpolation between the k-points): 26 s on 4 vCPUs (AMD EPYC)."]}}